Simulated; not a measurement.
{"step": "CCHCHCHC* → CHCHC* + CHC*", "face": "NiSi₂(111)", "about": "Part of a network of reactions for the thermal atomic layer deposition of NiSi2 on itself. The slab was cut from the crystal at rev-vdW-DF2's lattice (a = 5.437 Å), and is 10.9 Å thick, with its lowest 50% of atoms held and Si outermost. In rev-vdW-DF2 it had the lowest surface energy of 18 endings of 9 low-index faces that aren't polar, each in its smallest cell, at chemical potentials midway between those of the film's equilibria with its two neighbouring solids. In rev-vdW-DF2's tests of this slab with Cl, CO and an adatom, a finer k-mesh than the energies' moved an energy of adsorption by up to 0.02 eV (2.5%), a wider cell (where the site was the same) by 0.009 eV (1.1%), and more held layers by 0.01 eV (1.2%), where the percentages are of those energies' mean size.", "method": "Plane-wave PAW DFT in our DFT code. rev-vdW-DF2 made the structures and vibrations, from starts that learned potentials proposed, and r²SCAN+rVV10, optB88-vdW and RPBE are single points on those structures. optB88-vdW is close kin to rev-vdW-DF2, so their agreement shows little, and RPBE has no dispersion, so it binds large fragments too weakly. A star marks what is adsorbed. Each fragment is alone in its cell on a clean face, where a film that grows is crowded and rough. Energies are electronic, with no zero-point energy unless they say so. The slab is Ni36Si72, with its lowest 54 atoms held, in a cell of 1.15 nm² by 27.5 Å, with a dipole correction. Its k-mesh is 2×2 shifted for structures and 3×3 shifted for energies, which are extrapolated from a Gaussian smearing of 0.2 eV. Each energy had a search for lower electronic states. rev-vdW-DF2's also tested for a magnet, and the other methods have spin only where it found one. Wavenumbers are with the slab held still, so by the reduced mass the stretch of a bond to one of its atoms is too low, by up to about half where that atom is much the lighter. Reactants and products are each at their lowest found, and apart, from runs that aren't among those timed here. Atoms count as bonded within 1.22 times the sum of their covalent radii plus 0.1 Å, and hollows of different stacking aren't told apart.", "search": "The learned potential PET-MAD began 18 scans and 40 guesses with the bonds half made, and refined the lowest, which it also tried at 24 other places. Another learned potential climbed from 32 copies of the lowest tops. DFT tried 2 of the lowest paths, and a lower one may exist. Moves between sites and conformers are taken to be faster than the step. One calculator jumped between all these structures, which is the likely cause of any warning on its trajectory's energy.", "known_errors": ["Against 15 barriers of small molecules on Ru, Rh, Ir and NiAl, derived from measurements (three are those of functionals that match molecular beams, one of them RPBE), the mean absolute error was 0.41 eV (46% of the mean size) in rev-vdW-DF2, 0.50 (55%) in r²SCAN+rVV10, 0.35 (39%) in optB88-vdW and 0.16 (18%) in RPBE. On average rev-vdW-DF2 put the 7 from the gas 0.56 eV (77%) too low, the 5 splittings on the surface 0.29 eV (31%) too low and the 3 recombinations 0.28 eV (22%) too high. In rev-vdW-DF2, 29 differences between them of over 0.2 eV (0.87 on average) were 58% off, and 86% had the right sign. So rev-vdW-DF2 missed our pass mark (0.2 eV and 25%, with differences under 50% off and 85% right in sign). RPBE met it. Trends between faces are barely tested. No measured case had a halogen, a precursor or a large ligand, or was on Mo or a silicide.", "A random 162 steps were searched again on PET-MAD alone, about three times as hard and from another seed. In rev-vdW-DF2 its top was over 0.1 eV lower (about 14% of a typical barrier) in 24, and that much higher in 11. Only 10 of the lower ones were converged saddles that lead to the products, and those were at most 0.5 eV lower.", "As a test of the program alone, VASP made r²SCAN+rVV10 single points on the same structures for 1099 steps of smaller fragments without spin. Its barriers differed from our DFT code's by a mean 0.004 eV (0.6% of their mean size), and by at most 0.03."], "outcome": "The top is a saddle that was converged on DFT's forces, with a negative curvature along its mode. DFT relaxations from its two sides gave the structures before and after it. Those could stop at 0.05 eV/Å, so either may be a shelf and no true minimum.", "top_above_the_reactants_eV": {"rev-vdW-DF2": 1.2, "r²SCAN+rVV10": 1.2, "optB88-vdW": 1.27, "RPBE": 1.33, "range": "0.13 eV, 10% of their mean size (0.07 eV without RPBE)"}, "reaction_energy_eV": {"rev-vdW-DF2": 0.43, "r²SCAN+rVV10": 0.29, "optB88-vdW": 0.44, "RPBE": 0.32, "range": "0.15 eV, 41% of their mean size (0.15 eV without RPBE)", "signs": "agree"}, "rates": {"about": "By transition-state theory, at kT/h over the highest in free energy of the top and the two sides, with no tunnelling, diffusion or count of equivalent paths. Where two fragments meet, a constant is per site, and is to be multiplied by both coverages. The adsorbate's atoms vibrate harmonically on a rigid slab, with imaginary modes and those under 50 cm⁻¹ raised to that, which understates the entropy of what is loosely bound.", "°C": [200, 300, 400], "forward": {"rev-vdW-DF2_zero_point_change_to_the_top_eV": -0.11, "rev-vdW-DF2_prefactor_over_the_top_at_300_°C_per_s": "3.4e+12", "log10_rate_constant_per_s": {"rev-vdW-DF2": [0.8, 2.9, 4.4], "r²SCAN+rVV10": [0.9, 2.9, 4.4], "optB88-vdW": [0.1, 2.3, 3.9], "RPBE": [-0.6, 1.8, 3.4], "range": [1.5, 1.1, 1.0], "range_without_RPBE": [0.8, 0.6, 0.5]}}, "backward": {"rev-vdW-DF2_zero_point_change_to_the_top_eV": -0.02, "rev-vdW-DF2_prefactor_over_the_top_at_300_°C_per_s": "3.0e+12", "log10_rate_constant_per_s": {"rev-vdW-DF2": [4.4, 5.8, 6.8], "r²SCAN+rVV10": [3.0, 4.7, 5.9], "optB88-vdW": [3.8, 5.3, 6.4], "RPBE": [1.9, 3.7, 5.1], "range": [2.5, 2.1, 1.7], "range_without_RPBE": [1.4, 1.1, 0.9]}}}, "in_rev-vdW-DF2": {"apart": {"CCHCHCHC*": "C to 1 Ni and 1 Si; C to 1 Ni and 2 Si", "CHC*": "C to 1 Ni and 1 Si; C to 1 Si", "CHCHC*": "C to 1 Ni and 2 Si; C to 1 Si"}, "along_the_path": {"before": {"eV_against_the_top_on_the_structures_mesh": -0.49, "parting_C4–C6_Å": 1.52, "bonded": "C to 1 Ni and 2 Si; C to 1 Si (×2); C to 2 Ni and 2 Si"}, "top": {"eV_against_the_top_on_the_structures_mesh": 0.0, "parting_C4–C6_Å": 1.96, "bonded": "C to 1 Ni and 2 Si; C to 1 Si (×2); C to 1 Ni and 1 Si"}, "after": {"eV_against_the_top_on_the_structures_mesh": -1.12, "parting_C4–C6_Å": 3.42, "bonded": "C to 1 Ni and 2 Si; C to 1 Si (×2); C to 1 Ni and 1 Si"}}, "at_the_top": {"bonds_to_the_slab_Å": {"C1–Si(s)": [1.89, 1.94], "C1–Ni(s)": [2.05], "C4–Si(s)": [1.92], "C6–Si(s)": [2.04], "C8–Si(s)": [1.85], "C8–Ni(s)": [1.93]}, "own_bonds_Å": {"C1–C2": 1.43, "C2–H3": 1.1, "C2–C4": 1.42, "C4–H5": 1.1, "C6–H7": 1.1, "C6–C8": 1.41}, "bader_charge_e": -3.27, "bader_charges_e": {"C1": -1.39, "C2": -0.0, "H3": 0.04, "C4": -0.62, "H5": 0.04, "C6": -0.48, "H7": 0.08, "C8": -0.94}, "work_function_eV": {"clean": 4.74, "with_it": 4.21}, "d_band_centre_of_the_bonded_atoms_when_clean_eV": -2.67, "largest_move_of_a_slab_atom_Å": 0.81, "wavenumbers_cm-1": "463i 219 245 264 332 407 443 457 512 539 644 708 789 850 913 996 1022 1147 1175 1244 1327 2988 3011 3021", "structure_Å": "C1 0.00 0.00 1.08; C2 0.98 -0.30 2.07; H3 0.67 -0.35 3.13; C4 2.36 -0.33 1.73; H5 3.06 -0.63 2.52; C6 2.85 1.54 1.46; H7 3.00 1.79 2.52; C8 1.87 2.21 0.70; Ni(s) 0.65 -0.02 -0.87; Si(s) -1.30 -1.02 0.15; Si(s) 0.06 1.86 0.52; Si(s) 2.58 -1.06 -0.03; Si(s) 4.33 1.99 0.14; Ni(s) 2.56 3.35 -0.70"}}, "notes_on_the_results": {"doubts": ["CCHCHCHC* moves an atom of the slab by 0.81 Å, so it doesn't simply lie on the face as that was cut.", "The top moves an atom of the slab by 0.81 Å, so it doesn't simply lie on the face as that was cut.", "The minimum just after the top lies 0.37 eV below the products apart, so the way back from there is that much higher."]}, "run_times": ["a search for a fragment's poses with the learned potential PET-MAD (116 atoms): 1,314 s on 16 vCPUs (AMD EPYC).", "a search for a step's saddles with the learned potential PET-MAD (116 atoms): 1,435 s on 16 vCPUs (Intel Xeon).", "rev-vdW-DF2 search for a saddle and its ends in our DFT code, with the learned potential PET-MAD choosing the steps (116 atoms): 1,323 s on 16 vCPUs (Intel Xeon).", "rev-vdW-DF2 relaxation of a slab in our DFT code (108 atoms): 33 s on 16 vCPUs (AMD EPYC).", "rev-vdW-DF2 single point on a slab in our DFT code, with a search for lower electronic states, 3 runs (108 to 116 atoms): 26 to 305 s each on 16 vCPUs (AMD EPYC).", "r²SCAN+rVV10 single point on a slab in our DFT code, with a search for lower electronic states, 2 runs (108 to 116 atoms): 128 to 450 s each on 16 vCPUs (AMD EPYC, Intel Xeon).", "optB88-vdW single point on a slab in our DFT code, with a search for lower electronic states, 2 runs (108 to 116 atoms): 47 to 72 s each on 16 vCPUs (AMD EPYC).", "RPBE single point on a slab in our DFT code, with a search for lower electronic states, 2 runs (108 to 116 atoms): 37 to 45 s each on 16 vCPUs (AMD EPYC).", "searches for saddles and their ends with a learned potential, and not DFT (116 atoms): 22 s on one shared H100.", "rev-vdW-DF2 force constants of an adsorbate by finite differences in our DFT code, 2 runs (116 atoms): 596 to 1,181 s each on 16 vCPUs (Intel Xeon)."]}